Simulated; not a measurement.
{"formula": "Ag2ZnSiTe4", "space_group": "I-4", "property": "point defect", "of": {"defect": "Ag on Zn's site"}, "method": {"name": "HSE06 supercell at one k-point, with the atoms held where r²SCAN+rVV10 left them after a search in PBEsol, and corrected for its size", "program": "VASP 6.6.1, with our DFT code for the band gap and the permittivities, and pydefect 0.10.1 for the correction", "known_error": "This sort of defect wasn't checked systematically, but donors' levels deeper than 0.1 eV were 0.3 eV from measured ones on average, and anion vacancies' 0.5 eV."}, "notes": ["Charges from +3 to −3 were calculated, in a supercell of 48 atoms whose images lie 11.6 Å apart. There, at one mean-value k-point, away from Γ, VASP relaxed 20 defect structures with PBEsol, and then, with r²SCAN+rVV10, the best at each charge that the defect held. A relaxation stops, often at its first step in the second functional, once it is predicted to gain under 4 meV more in the first or 8 meV in the second, and that gain is counted. One that runs out of steps may have up to 50 meV left. The size correction (after Kumagai and Oba) uses a static permittivity of 11.1 to 11.2 by axis.", "Where Ag has a partly filled d or f shell, its levels are less sure, since its structures and spins are r²SCAN's, and a hybrid too can misplace such a shell.", "Only the nearest neighbours are listed, so longer bonds may be left out.", "The remaining notes are on the crystal's structure and ground state.", "r²SCAN+rVV10 puts Cu's and Ag's filled d levels too high, so such a compound's gap is typically 0.6 to 1.1 eV too narrow, and can close.", "With spin–orbit coupling a gap in r²SCAN+rVV10 is usually too narrow, so it needn't be nearer the real one than the gap without."], "caution": "Some of these results are doubtful; see the notes after them.", "structure": {"cell": {"a": 6.303, "c": 11.82}, "sites": [["Ag", "2a", 0, 0, 0], ["Ag", "2c", 0, 0.5, 0.25], ["Zn", "2b", 0, 0, 0.5], ["Si", "2d", 0, 0.5, 0.75], ["Te", "8g", 0.2242, 0.2593, 0.627]], "relaxed_in": "r²SCAN+rVV10", "starting_structure": "a calculated one, made by putting other elements into a structure from the Materials Project or the Crystallography Open Database and relaxing it with the learned potential PET-OMat"}, "values": {"host_band_gap_eV": 1.56, "stable_charges": [0, -1], "transition_levels": [{"charges": "0/-1", "above_valence_band_eV": null, "below_conduction_band_eV": null}]}, "ground_state": {"method": "r²SCAN+rVV10", "program": "our DFT code", "energy_above_hull_meV_per_atom": 0, "magnetic_order": "none"}, "notes_on_the_results": {"notes": ["VASP then ran HSE06 on three of the defect's structures and on the perfect cell, with the atoms held. Those are the states that were stable in r²SCAN or might become so, and the hybrid hasn't tested any other charge. The valence-band top is the perfect cell's highest level, moved by r²SCAN's step from its k-point to the true top, and the gap of 1.6 eV is HSE06's by our DFT code. These values leave out spin–orbit coupling, which narrows the ground state's gap by 0.18 eV.", "A carrier is widely spread in the hybrid. In so small a cell its exchange with itself and the size correction then make its level too deep, so that isn't settled. In our tests such acceptors came out 0.15 to 0.35 eV deeper than measured.", "As the Fermi level rises through the gap, the defect's charge goes from 0 to −1. (0/−1) isn't settled, and came out 0.21 eV above the valence-band top and 1.35 eV below the conduction-band bottom. No positive state was found to be stable in the gap (though the crossing (+1/0) lies only 0.15 eV inside the valence band).", "Counting from the valence-band top, the study from r²SCAN+rVV10's energies, in the same gap, has (0/−1) at 0.10 eV.", "At a charge of −1, it has 4 Te at 2.73 Å, where Zn had 4 Te at 2.63 Å. At a charge of 0, with one unpaired electron and 42% of the atoms' spin on three Te and one Ag, it has 4 Te at 2.73 Å, where Zn had 4 Te at 2.63 Å.", "At a charge of 0 a carrier has a wide orbital, which in so small a cell gains up to 0.09 eV too much by exchange with itself, so it may be bound that much less."]}, "run_times": {"this_property": ["Our DFT code, r²SCAN single point, 2 runs (8 atoms): 7 s (36 k-points) and 16 s (200 k-points) on 4 vCPUs (Intel Xeon).", "Our DFT code, r²SCAN single point with band energies, 3 runs (8 atoms): from 10 s (75 k-points, bands at 4 k-points) to 23 s (36 k-points, bands at 62 k-points) on 4 vCPUs (Intel Xeon), summing to 44 s.", "Our DFT code, HSE06 single point with band energies (8 atoms, 75 k-points, bands at 4 k-points): 75 s on 16 vCPUs (Intel Xeon).", "Our DFT code, r²SCAN DFPT Γ-point phonons, permittivity and Born charges with their ground state (8 atoms, 5×5×5 k-mesh, 6×6×6 k-mesh for the field's response in a reduced basis): 12 min on 16 vCPUs (Intel Xeon).", "pydefect, finite-size charge corrections, 24 runs: 1 to 3 s each on 4 vCPUs (Intel Xeon), summing to 49 s.", "Its runs, timed or not, include those on the perfect crystal, and the semilocal search for the defect's structures."]}}